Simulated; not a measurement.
{"formula": "CaZn2(OH)6·2H2O", "space_group": "P2_1/c", "property": "effective masses", "method": {"name": "r²SCAN without spin–orbit coupling or phonons, as the bare bands' conductivity masses, averaged over each edge's carriers at 300 K", "program": "The DFT code and BoltzTraP2 26.3.1", "known_error": "We have no test on bands as narrow as its holes', whose masses depend strongly on the functional, and whose real carriers often hop as small polarons, while in our tests the electrons' masses of 12 semiconductors were 8% off HSE06's."}, "notes": ["A carrier's mass is the harmonic mean over directions.", "The distance to the next band is the least at one k-point, among the states within 0.1 eV of the edge.", "The remaining notes are on the crystal's structure and ground state.", "The gap in r²SCAN is typically 20 to 30% too narrow, by our tests."], "caution": "The crystal's structure or ground state is in some doubt; see the notes after the results.", "values": {"electron_mass_mₑ": 0.48, "electron_masses_by_direction_mₑ": {"along b": 0.46, "at 5° from c": 0.48, "at 5° from the normal to the bc plane": 0.5}, "electron_density_of_states_mass_mₑ": 0.47, "effective_density_of_conduction_states_at_300_K_per_cm3": 8.2e+18, "conduction_bottom_at": "Γ", "distance_to_the_next_conduction_band_eV": 1.45, "hole_mass_mₑ": 5.3, "hole_masses_by_direction_mₑ": {"at 8° from a": 3.4, "along b": 6.3, "at 8° from the normal to the ab plane": 9.3}, "hole_density_of_states_mass_mₑ": 5.1, "effective_density_of_valence_states_at_300_K_per_cm3": 2.9e+20, "valence_top_at": "Γ", "distance_to_the_next_valence_band_eV": 0.0}, "structure": {"cell": {"a": 6.357, "b": 10.862, "c": 5.749, "beta": 103.16}, "sites": [["Ca", "2a", 0, 0, 0], ["Zn", "4e", 0.4646, 0.1673, 0.8384], ["O", "4e", 0.0356, 0.6568, 0.2262], ["O", "4e", 0.1589, 0.1288, 0.7637], ["O", "4e", 0.3446, 0.542, 0.7463], ["O", "4e", 0.4649, 0.6786, 0.3066], ["H", "4e", 0.0331, 0.2398, 0.2732], ["H", "4e", 0.101, 0.1218, 0.5921], ["H", "4e", 0.1927, 0.6697, 0.2417], ["H", "4e", 0.3344, 0.5547, 0.9093], ["H", "4e", 0.4646, 0.1034, 0.2353]], "relaxed_in": "r²SCAN", "starting_structure": "a calculated one from the Materials Project"}, "ground_state": {"method": "r²SCAN", "program": "dft", "energy_above_hull_meV_per_atom": 0, "magnetic_order": "none"}, "notes_on_the_results": {"notes": ["The remaining notes are on the crystal's structure and ground state.", "Learned potentials relaxed some other structures of this formula and put them higher, and DFT didn't calculate them, so one may still be lower."]}, "run_times": {"this_property": ["r²SCAN single point with band energies, 5 runs (42 atoms, 36 k-points): from 17 s (bands at 199 k-points) to 32 s (bands at 320 k-points) on 16 vCPUs (AMD EPYC), summing to 2.0 min.", "BoltzTraP2, band interpolation and Boltzmann transport (42 atoms, 9 bands, 481 irreducible k-points): 7 s on 4 vCPUs (AMD EPYC).", "Together these used 32 vCPU-minutes."]}}